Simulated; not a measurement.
{"formula": "Zr4AgAu3", "space_group": "P4mm", "property": "relaxed structure and formation energy", "method": {"name": "r²SCAN", "program": "our DFT code", "known_error": "On alloys and other crystals with few anions or none in our tests, it missed measured formation enthalpies by 0.05 eV per atom and volumes by 1.5% on average. Its competing phases and elements may have used one too. Put on one zero, their energies agreed within 0.13 meV per atom in nine of ten, but about one magnetic run in fifty ended in another state."}, "notes": ["A learned potential took the relaxation's first steps, and DFT finished it. No distortion of lower symmetry was looked for, except any that an order of spins or orbitals brings, so the crystal may be unstable against one.", "The values with spin–orbit coupling rest on a further run, with no atom moved. All the others leave it out. In our tests on six compounds, our DFT code and VASP differed by 0.01 eV per atom on average in the coupling's effect on the formation energy.", "The hull is built from a list of measured and predicted phases of these elements, in the same method. Most of those were relaxed by a learned potential and then loosely by DFT, which in a few left the potential's cell as it was.", "In our tests the cohesive energies of 22 transition metals missed by 0.4 eV per atom on average, and a compound carries its elements' errors in proportion.", "The states at the Fermi level are averaged over about 0.1 eV.", "A label such as Zr1 counts that element's sites, in the structure's order.", "The formation energy is relative to ω-Zr (lower in r²SCAN than its usual form), fcc Ag and fcc Au.", "Our list of phases has no other structure of this formula, so none was compared."], "values": {"formation_energy_eV_per_atom": -0.486, "energy_above_hull_meV_per_atom": 0, "cohesive_energy_eV_per_atom": 4.97, "band_gap_eV": 0.0, "states_at_fermi_level_per_eV_per_atom": 0.52, "unenhanced_sommerfeld_coefficient_mJ_per_K2_per_mol_of_atoms": 1.24, "density_g_per_cm3": 11.09, "volume_Å3_per_atom": 19.92, "magnetic_order": "none", "formation_energy_with_spin_orbit_eV_per_atom": -0.505, "band_gap_with_spin_orbit_eV": 0.0, "states_at_fermi_level_with_spin_orbit_per_eV_per_atom": 0.52, "dimensions_of_bonding": 3, "is_polar": true, "nearest_neighbours_Å": {"Zr–Au": 2.87, "Zr–Ag": 2.92}, "neighbours": {"Zr1": "4 Au at 2.89 Å, 2 Ag at 3.01 and 3.41 Å and 8 Zr (4 at 3.13 and 4 at 3.53 Å)", "Zr2": "6 Au (4 at 2.87, 1 at 3.04 and 1 at 3.37 Å) and 8 Zr (4 at 3.16 and 4 at 3.53 Å)", "Zr3": "4 Au (2 at 2.88, 1 at 3.06 and 1 at 3.36 Å), 2 Ag at 2.92 Å and 8 Zr (2 at 3.13, 2 at 3.16 and 4 at 3.53 Å)", "Ag": "6 Zr (4 at 2.92, 1 at 3.01 and 1 at 3.41 Å) and 4 Au at 2.93 Å", "Au1": "6 Zr (4 at 2.88, 1 at 3.04 and 1 at 3.37 Å) and 4 Au at 2.97 Å", "Au2": "6 Zr at 2.87 to 3.36 Å, 2 Ag at 2.93 Å and 2 Au at 2.97 Å"}, "lowest_mixture_of_other_formulas": [{"formula": "ZrAu", "space_group": "P4/nmm", "share_of_atoms": 0.5, "formation_energy_eV_per_atom": -0.599, "structure_is_by_analogy": true}, {"formula": "Zr2AgAu", "space_group": "Pmma", "share_of_atoms": 0.5, "formation_energy_eV_per_atom": -0.369, "structure_is_from": "OQMD"}], "energy_above_that_mixture_meV_per_atom": -2}, "structure": {"cell": {"a": 4.985, "c": 6.411}, "sites": [["Zr", "1a", 0, 0, 0], ["Zr", "1b", 0.5, 0.5, 0.0078], ["Zr", "2c", 0.5, 0, 0.7055], ["Ag", "1a", 0, 0, 0.4687], ["Au", "1b", 0.5, 0.5, 0.4819], ["Au", "2c", 0.5, 0, 0.2289]], "relaxed_in": "r²SCAN", "before_relaxation": {"source": "a calculated one from the Open Quantum Materials Database", "space_group": "P4mm", "cell": {"a": 5.008, "c": 6.461}, "sites": [["Zr", "1a", 0, 0, 0], ["Zr", "1b", 0.5, 0.5, 0.0072], ["Zr", "2c", 0.5, 0, 0.71], ["Ag", "1a", 0, 0, 0.4736], ["Au", "1b", 0.5, 0.5, 0.4832], ["Au", "2c", 0.5, 0, 0.2292]]}}, "notes_on_the_results": {"notes": ["The relaxed crystal is itself among the listed phases, one from OQMD.", "No lower state came from starting with parallel spins."]}, "run_times": {"relaxation_and_ground_state": ["The learned potential PET-MAD, first guess at the structure, which DFT may not use (8 atoms): 8 s on 4 vCPUs (AMD EPYC).", "Our DFT code, r²SCAN single point, 5 runs (8 atoms): from 8 s (64 k-points, spin-polarised) to 24 s (192 k-points, spin-polarised, light settings) on 4 vCPUs (AMD EPYC), summing to 77 s.", "Our DFT code, r²SCAN relaxation (8 atoms, 256 k-points, 5 steps): 14 s on 4 vCPUs (AMD EPYC).", "Our DFT code, r²SCAN single point with band energies (8 atoms, 256 k-points, bands at 149 k-points): 29 s on 4 vCPUs (AMD EPYC).", "Our DFT code, r²SCAN single point with density of states (8 atoms, 108 k-points, 864-point k-mesh for the density of states): 25 s on 4 vCPUs (AMD EPYC).", "Our DFT code, r²SCAN+SOC single point with density of states (8 atoms, 108 k-points, 864-point k-mesh for the density of states): 47 s on 16 vCPUs (Intel Xeon).", "Together these used 23 vCPU-minutes."]}}